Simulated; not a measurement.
{"formula": "WO3", "space_group": "P2_1/c", "property": "point defect", "of": {"defect": "interstitial Ni"}, "method": {"name": "DD-RSH-CAM supercell at one k-point, with the atoms relaxed from where r²SCAN left them after a search in PBEsol, and corrected for its size, with r²SCAN's changes of energy in a larger supercell of 160 atoms", "program": "VASP 6.6.1, with our DFT code for the band gap and the permittivities, and pydefect 0.10.1 for the correction", "known_error": "Only four levels of V to Ni in semiconductors were checked, which were 0.5 eV from measured ones on average and up to 1.2; those tests had no larger supercell and no relaxation in the hybrid. This method failed a later check on impurities of many sorts, though it would have passed without the cases in Ge. It missed 6 of 24 measured levels, and we allowed at most a fifth. With each missed one put at a band edge, it was off by 19% of the gap on average, and a guess of mid-gap by 28%. That leaves out 82 more, which it hadn't settled or hadn't been run for. Of the 17 in hosts other than Ge it missed 3, and was off by 14%, against that guess's 25%."}, "notes": ["Charges from +4 to 0 were calculated, in a supercell of 64 atoms whose images lie 10.4 Å apart. There, at one mean-value k-point, away from Γ, VASP relaxed 42 defect structures with PBEsol, and then, with r²SCAN, the best at each charge that the defect held. A relaxation stops, often at its first step in the second functional, once it is predicted to gain under 4 meV more in the first or 8 meV in the second, and that gain is counted. One that runs out of steps may have up to 50 meV left. The size correction (after Kumagai and Oba) uses a static permittivity of 10 to 60 by axis.", "The remaining notes are on the crystal's structure and ground state.", "The gap in r²SCAN is typically 20 to 30% too narrow, by our tests."], "caution": "Some of these results are doubtful; see the notes after them.", "structure": {"cell": {"a": 5.285, "b": 5.193, "c": 7.742, "beta": 91.37}, "sites": [["W", "4e", 0.2458, 0.2351, 0.2139], ["O", "4e", 0.0395, 0.5372, 0.2827], ["O", "4e", 0.2482, 0.1849, 0.4941], ["O", "4e", 0.4687, 0.5315, 0.7173]], "relaxed_in": "r²SCAN", "starting_structure": "a calculated one from the Materials Project"}, "values": {"host_band_gap_eV": 3.97, "stable_charges": [3, 2, 0], "further_charges_may_be_stable": true, "transition_levels": [{"charges": "+3/+2", "above_valence_band_eV": 1.31, "below_conduction_band_eV": 2.66}, {"charges": "+2/0", "above_valence_band_eV": 2.85, "below_conduction_band_eV": 1.11}]}, "ground_state": {"method": "r²SCAN", "program": "our DFT code", "energy_above_hull_meV_per_atom": 0, "magnetic_order": "none"}, "notes_on_the_results": {"notes": ["VASP then relaxed the perfect cell and five of the defect's structures in DD-RSH-CAM, on the same lattice. The perfect cell's atoms moved by up to 0.14 Å, which gained 0.66 eV, and the defect's structures were given the same moves beforehand. The valence-band top is the perfect cell's highest level, moved by r²SCAN's step from its k-point to the true top. The gap of 3.97 eV is DD-RSH-CAM's by our DFT code on r²SCAN's structure, plus the 0.03 eV by which relaxing widened it at the cell's k-point. These values leave out spin–orbit coupling, which narrows the ground state's gap by 0.02 eV. DD-RSH-CAM's share of exact exchange falls from 100% at short range to 19% at long range, which is the inverse of the crystal's electronic permittivity, and is half way between at 0.4 Å. Where a band edge is made of d levels whose shell isn't full, DD-RSH-CAM's gap can be far too wide: by 1 to 3 eV in the monoxides from MnO to NiO (Liu et al., 2020, J. Phys.: Condens. Matter 32, 015502). In our tests it is 0.7 eV too wide in TiO₂, whose shell is empty, and in LiCoO₂, whose cobalt has no moment, it is 6.5 eV where HSE06 gives 4.2.", "With r²SCAN, VASP also relaxed the states that are stable or nearly so in a larger supercell, of 160 atoms whose images lie 13.9 Å apart, and corrected them likewise. That changed their energies by −0.02 eV at +4, −0.02 eV at +3, +0.15 eV at +2, −0.27 eV at +1 and −0.70 eV at 0. DD-RSH-CAM wasn't run in that cell, and its energies at those charges are given the same changes. A still larger cell might move a level by up to as much again, either way.", "As the Fermi level rises through the gap, the defect's charge goes from +3 to +2, then 0. (+3/+2) lies 1.31 eV above the valence-band top and 2.66 eV below the conduction-band bottom. (+2/0) lies 2.85 eV above the valence-band top and 1.11 eV below the conduction-band bottom. It takes more than one electron at once (negative U), and there the charge +1 lies 0.31 eV higher. No negative state was found to be stable in the gap.", "Counting from the valence-band top, the study from r²SCAN's energies, in HSE06's gap of 3.1 eV, has (+4/+3) at 1.08 eV; (+3/+2) at 1.13 eV; (+2/0) at 2.70 eV. That puts (+4/+3) 2.01 eV, (+3/+2) 1.95 eV and (+2/0) 0.39 eV below HSE06's conduction-band bottom. Not all of that study's levels are settled.", "At a charge of +2, with two unpaired electrons and 92% of the atoms' spin on one Ni, it has 6 O at 2.07 to 2.25 Å. At a charge of +3, with one unpaired electron and 87% of the atoms' spin on one Ni and one O, it has 6 O at 2.07 to 2.38 Å. At a charge of 0, with two unpaired electrons and 37% of the atoms' spin on one Ni, it has 6 O at 2.05 to 2.23 Å.", "The defect's own relaxation in DD-RSH-CAM gained 0.43 eV at +4, 1.01 eV at +3, 0.13 eV at +2, 0.20 eV at +1 and 0.13 eV at 0.", "The following capture's numbers are only for information, and aren't settled, since one of its two states isn't counted as stable. At a charge of 0 the defect can capture a hole from the valence-band top, which frees 2.55 eV. The atoms then move, by 11.4 amu^½ Å in mass-weighted distance, and give 0.14 eV to phonons, so the emission peaks at 2.40 eV. Of that relaxation, 0.13 eV is the correction for the cell's size, mostly for the ions' polarisation beyond it. The motion and its forces are only those within the cell. They relax too little within the cell for the phonons' energy to be told from noise, but by a classical estimate the band is 0.20 eV wide at half its height at 300 K. The two states' parabolas cross 10.1 eV up, which is the classical barrier to capture without light. Any error in DD-RSH-CAM's gap passes into these energies. This capture is at the level (+1/0), 2.55 eV above the valence-band top and 1.42 eV below the conduction-band bottom. That isn't among the levels above, since the state at a charge of +1 misses being stable by 0.31 eV where it comes nearest. In that state, with one unpaired electron and 52% of the atoms' spin on one Ni, it has 5 O at 1.96 to 2.12 Å.", "Where Ni has a partly filled d or f shell, its levels are less sure, since its starting structures and spins come from semilocal functionals, and a hybrid too can misplace such a shell. No run was made at a negative charge, since the search stops where PBEsol shows no level of the defect's own for more electrons, so such a state isn't ruled out.", "Only its likeliest places were calculated, so a lower one may have been missed. At a charge of 0 the larger supercell changed the energy by far more than is usual, so the two cells may have relaxed to different structures, and the energies and levels there are less sure. The capture's numbers may then be far off, since its energy includes that change, and its relaxation is the first cell's. Only the nearest neighbours are listed, so longer bonds may be left out.", "This defect has no settled list of stable charges in r²SCAN or HSE06, so the functionals aren't compared on those, or on whether it has donor or acceptor levels. Of the levels that can be compared, (+4/+3) differs most: r²SCAN and HSE06 put it 35% and 14% of the way up their gaps, and differ by 21% of the gap. Levels that aren't settled in r²SCAN or HSE06 are left out of this comparison, and the functionals may differ more on those. These results aren't independent: each hybrid starts from r²SCAN's structures and spins and tries no other charge, and r²SCAN takes HSE06's band edges."]}, "run_times": {"this_property": ["Our DFT code, r²SCAN DFPT permittivity and Born charges with their ground state (16 atoms, 72 k-points, further k-points of its own for the field's response): 39 s on 16 vCPUs (Intel Xeon).", "Our DFT code, RPA@r²SCAN dielectric matrix at one q-point with its ground state (16 atoms, 4 k-points, 886 empty bands, 150 eV screening cutoff): 13 s on 16 vCPUs (AMD EPYC).", "Our DFT code, DD-RSH-CAM single point (16 atoms, 48 k-points): 74 s on 16 vCPUs (Intel Xeon).", "Our DFT code, DD-RSH-CAM's screened stand-in single point with band energies (16 atoms, 48 k-points, bands at 4 k-points): 93 s on 16 vCPUs (AMD EPYC).", "Our DFT code, r²SCAN single point (16 atoms, 48 k-points): 5 s on 4 vCPUs (AMD EPYC).", "Our DFT code, HSE06 single point with band energies (16 atoms, 48 k-points, bands at 4 k-points): 72 s on 16 vCPUs (Intel Xeon).", "Our DFT code, r²SCAN single point with band energies (16 atoms, 96 k-points, bands at 4 k-points): 7 s on 4 vCPUs (AMD EPYC).", "Our DFT code, r²SCAN DFPT Γ-point phonons, permittivity and Born charges with their ground state (16 atoms, 72 k-points, further k-points of its own for the field's response): 84 s on 16 vCPUs (Intel Xeon).", "pydefect, finite-size charge corrections, 51 runs: 2 to 5 s each on 4 vCPUs, summing to 2.0 min.", "Its runs, timed or not, include those on the perfect crystal, and the semilocal search for the defect's structures."]}}